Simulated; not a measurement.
{"formula": "LiN3", "space_group": "C2/m", "property": "Seebeck coefficient against doping and temperature", "of": {"carriers": "electrons"}, "method": {"name": "Boltzmann equation at a constant relaxation time, on r²SCAN's bands with spin–orbit coupling", "program": "The DFT code and BoltzTraP2 26.3.1", "known_error": "In our only tests with gaps over 1 eV in r²SCAN, on three oxides and TiCoSb, whose gaps reach 2.2 eV, it fell short of all 14 measured coefficients, typically by a third."}, "notes": ["BoltzTraP2 interpolated the bands from 507 k-points that symmetry leaves distinct, and misses further points near the edges by about 1 meV.", "Each mass is that of one parabolic band with as many electrons and the same conductivity or Seebeck coefficient.", "The values without an axis are for grains of all orientations side by side. In so low a symmetry the axes are the conductivity's principal ones, which are found anew at each doping and temperature.", "While one sign of carrier conducts, the coefficient depends on how the relaxation time changes with energy, and not on its length. The second set of values has scattering in proportion to the density of states, which in doped crystals missed measurements by more, nearly always falling short, and sometimes had the wrong sign.", "Doping only moves the Fermi level in the static crystal's bands, which is crude at 10²¹ per cm³. Phonon drag and polarons are left out, and whether the crystal can be so doped or so heated isn't calculated.", "The remaining notes are on the crystal's structure and ground state.", "r²SCAN makes azides too stable beside N₂. So an azide can seem stable though the real one would release energy by giving off N₂.", "The gap in r²SCAN is typically 20 to 30% too narrow, by our tests."], "values": {"net_doping_per_cm3": [1e+18, 1e+19, 1e+20, 1e+21], "seebeck_coefficient_microvolt_per_K": {"300 K": [-598, -400, -212, -93], "600 K": [-723, -525, -332, -171], "900 K": [-800, -602, -406, -224]}, "seebeck_coefficient_with_scattering_by_density_of_states_microvolt_per_K": {"300 K": [-540, -343, -158, -9], "600 K": [-630, -432, -238, -70], "900 K": [-697, -499, -302, -126]}, "seebeck_coefficient_by_axis_microvolt_per_K": {"best conducting": {"300 K": [-597, -400, -211, -85], "600 K": [-713, -515, -322, -159], "900 K": [-785, -587, -391, -209]}, "second": {"300 K": [-598, -400, -212, -99], "600 K": [-729, -532, -338, -180], "900 K": [-807, -609, -412, -230]}, "third": {"300 K": [-609, -412, -227, -144], "600 K": [-788, -590, -398, -232], "900 K": [-869, -671, -474, -284]}}, "conductivity_over_relaxation_time_1e18_per_ohm_m_s": {"300 K": [0.021, 0.21, 2.1, 19], "600 K": [0.019, 0.19, 1.8, 17], "900 K": [0.016, 0.16, 1.6, 15]}, "conductivity_over_relaxation_time_by_axis_1e18_per_ohm_m_s": {"best conducting": {"300 K": [0.048, 0.48, 4.8, 42], "600 K": [0.042, 0.42, 4.1, 36], "900 K": [0.034, 0.34, 3.4, 30]}, "second": {"300 K": [0.0097, 0.097, 0.96, 8.8], "600 K": [0.0089, 0.089, 0.88, 8.3], "900 K": [0.008, 0.08, 0.79, 7.6]}, "third": {"300 K": [0.0045, 0.045, 0.45, 5.5], "600 K": [0.0055, 0.055, 0.56, 6.4], "900 K": [0.0065, 0.065, 0.66, 7.0]}}, "fermi_level_above_the_conduction_band_bottom_eV": {"300 K": [-0.11, -0.05, 0.02, 0.14], "600 K": [-0.29, -0.17, -0.05, 0.1], "900 K": [-0.5, -0.33, -0.15, 0.05]}, "conductivity_mass_in_electron_masses": {"300 K": [1.4, 1.4, 1.4, 1.5], "600 K": [1.5, 1.5, 1.5, 1.7], "900 K": [1.7, 1.7, 1.8, 1.9]}, "seebeck_mass_in_electron_masses": {"300 K": [2.2, 2.3, 2.3, 3.3], "600 K": [3.0, 3.0, 3.0, 3.7], "900 K": [3.6, 3.6, 3.6, 3.9]}, "highest_power_factor_over_relaxation_time_1e10_W_per_m_K2_s": {"300 K": 16, "600 K": 49, "900 K": 75}, "doping_at_that_power_factor_per_cm3": {"300 K": 1e+21, "600 K": 1e+21, "900 K": 1e+21}, "seebeck_coefficient_at_that_power_factor_microvolt_per_K": {"300 K": -93, "600 K": -171, "900 K": -224}, "with_a_coefficient_of_at_least_100_microvolt_per_K": {"highest_power_factor_over_relaxation_time_1e10_W_per_m_K2_s": {"300 K": 14}, "doping_at_that_power_factor_per_cm3": {"300 K": 7e+20}, "seebeck_coefficient_at_that_power_factor_microvolt_per_K": {"300 K": -100}}, "gap_of_these_bands_eV": 4.14}, "structure": {"cell": {"a": 5.541, "b": 3.296, "c": 4.849, "beta": 105.03}, "sites": [["Li", "2a", 0, 0, 0], ["N", "2d", 0, 0.5, 0.5], ["N", "4i", 0.3849, 0, 0.2605]], "relaxed_in": "r²SCAN", "starting_structure": "a calculated one from the Materials Project"}, "ground_state": {"method": "r²SCAN", "program": "dft", "energy_above_hull_meV_per_atom": 52, "magnetic_order": "none"}, "notes_on_the_results": {"notes": ["The bands have a gap of 4.14 eV, against a gap of 4.14 eV without spin–orbit coupling.", "Within 0.3 eV of their bottom, the conduction bands have minima at the zone-boundary point k = (1, 0, −0.5) (one valley) and at the zone-boundary point k = (0.5, 0.5, −0.5) (2 valleys, 0.15 eV higher). Here k is in the reciprocal axes of the conventional cell. Valleys with a barrier of under 15 meV between them count as one.", "The highest power factor is sought among the dopings of 10¹⁷ to 10²¹ per cm³ that give the coefficient the carriers' own sign, and leave the Fermi level within 0.5 eV of the gap. At 300, 600 and 900 K it is still rising at one of those limits. At 300 K its coefficient is under 100 μV/K in size, so the carriers' own conduction of heat would leave a poor thermoelectric."]}, "run_times": {"this_property": ["r²SCAN+SOC single point with band energies, 2 runs (4 atoms, 196 k-points): 4 s (bands at 277 k-points) and 5 s (bands at 270 k-points) on 16 vCPUs (Intel Xeon).", "BoltzTraP2, band interpolation and Boltzmann transport (4 atoms, 4 bands, 507 irreducible k-points): 8 s on 4 vCPUs (Intel Xeon).", "BoltzTraP2, band interpolation and search for valleys (4 atoms, 4 bands, 507 irreducible k-points): 4 s on 4 vCPUs (Intel Xeon).", "Together these used 3.2 vCPU-minutes."]}}